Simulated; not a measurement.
{"formula": "Ba2Sn3O8", "space_group": "C2/m", "property": "point defect", "of": {"defect": "interstitial Ba"}, "method": {"name": "r²SCAN supercell at one k-point, searched from several starting structures in PBEsol, relaxed in VASP, given its energies by single points in our DFT code, corrected for its size, and set against HSE06's band edges", "program": "VASP 6.6.1 for the supercells' structures, with our DFT code for their energies, our DFT code for the band edges and the permittivity, and pydefect 0.10.1 for the correction", "known_error": "This sort of defect wasn't checked systematically, but donors' levels deeper than 0.1 eV were 0.4 eV from measured ones on average, and anion vacancies' 0.6 eV; formation energies were 0.5 eV off for Schottky and Frenkel pairs, nearly all in halides, and a like calculation of neutral oxygen vacancies was 0.8 eV off. All those tests but the oxygen vacancies' had VASP's energies for the supercells, and not our DFT code's. The cells weren't relaxed again in our DFT code, which would usually change the energies only slightly."}, "notes": ["Charges from +2 to 0 were calculated, in a supercell of 65 atoms whose images lie 10.2 Å apart. There, at one mean-value k-point, away from Γ, VASP relaxed seven defect structures with PBEsol, and then, with r²SCAN, the best at each charge that the defect held. A relaxation stops, often at its first step in the second functional, once it is predicted to gain under 4 meV more in the first or 8 meV in the second, and that gain is counted. One that runs out of steps may have up to 50 meV left. The size correction (after Kumagai and Oba) uses a static permittivity of 9.3 to 10.4 by axis.", "Only its likeliest places were calculated, so a lower one may have been missed. Only the nearest neighbours are listed, so longer bonds may be left out. HSE06 often makes so wide a gap too narrow, by a few tenths of an eV or, in the widest, by over 2 eV, so levels may lie further from one edge or both than is given, and one just inside the true gap may be missed. The edges' error also passes into the formation energies of charged states, and of those with a shallow or localised carrier.", "The remaining notes are on the crystal's structure and ground state.", "The gap in r²SCAN is typically 20 to 30% too narrow, by our tests."], "caution": "Some of these results are doubtful; see the notes after them.", "values": {"host_band_gap_eV": 3.87, "stable_charges": [2, 1], "further_charges_may_be_stable": true, "transition_levels": [{"charges": "+2/+1", "above_valence_band_eV": null, "below_conduction_band_eV": null}], "formation_energy_with_fermi_level_at_valence_band_top_eV": {"+2": -1.85, "+1": null}, "formation_energy_with_fermi_level_in_mid_gap_eV": 2.01, "growth_for_these_energies": {"favours_the_defect": "most", "chemical_potentials_from_elements_at_0_K_eV": {"Ba": -3.9}, "in_equilibrium_with": ["the phases into which the crystal would decompose, in its place", "elemental Sn", "solid SnO₂ from the Materials Project", "solid BaSnO₃ from the Materials Project"]}, "opposite_growth": {"chemical_potentials_from_elements_at_0_K_eV": {"Ba": -5.61}, "in_equilibrium_with": ["the phases into which the crystal would decompose, in its place", "O₂ gas at 1000 K and 1 bar", "solid SnO₂ from the Materials Project", "solid BaSnO₃ from the Materials Project"], "adds_to_formation_energy_eV": 1.7}, "unpaired_electrons": {"+2": 0, "+1": 1}}, "structure": {"cell": {"a": 12.628, "b": 6.49, "c": 5.475, "beta": 110.01}, "sites": [["Ba", "4i", 0.2822, 0, 0.832], ["Sn", "2a", 0, 0, 0], ["Sn", "4h", 0, 0.2594, 0.5], ["O", "4i", 0.0914, 0, 0.4031], ["O", "4i", 0.3966, 0, 0.5215], ["O", "8j", 0.0929, 0.2169, 0.8853]], "relaxed_in": "r²SCAN", "starting_structure": "a calculated one, made by putting other elements into a structure from the Materials Project or the Crystallography Open Database and relaxing it with the learned potential PET-OMat"}, "ground_state": {"method": "r²SCAN", "program": "our DFT code", "energy_above_hull_meV_per_atom": 46, "magnetic_order": "none"}, "notes_on_the_results": {"notes": ["Aligned by the mean electrostatic potential, HSE06's valence-band top lies 0.79 eV below r²SCAN's, and its conduction-band bottom 0.24 eV above r²SCAN's, whose gap is 2.83 eV with the supercell's settings. These values leave out spin–orbit coupling, which hardly changes the ground state's gap. Unless it is said below, a deep level stays put while those edges move, so its depth changes by that edge's shift.", "The formation energies and levels are from single points in our DFT code with r²SCAN, at the same k-point, on the structures that VASP relaxed: the perfect cell's and the defect's at a charge of +2, and also as the trapped electron distorts it. The elements' energies are our DFT code's too, as the chemical potentials are. The structures, the spins, the orbitals that decide which states count, the band masses and the relaxation that follows a capture are VASP's. So are r²SCAN's own gap and band edges above.", "It isn't known whether the defect can turn negative.", "At a charge of +2, it has 6 O at 2.49 to 2.77 Å, and one Ba atom has moved 1.6 Å away from it. At a charge of +1 the defect has the localised electron. 33% of its orbital is on one Sn, with 33% in all on four O nearby. The Sn's 6 bonds to O, of 2.03 to 2.20 Å, lengthen by between 0.05 and 0.28 Å.", "These energies put the crystal 46 meV per atom above its competing phases of other formulas, so it is taken as level with them, which narrows the chemical potentials' range or fixes them. From its element at 0 K, whatever else that would form, it costs 3.90 eV less.", "The following capture's numbers are only for information, and aren't settled, since the energy of one of its two charges isn't. At a charge of +1 the defect can capture a hole from the valence-band top, which frees 3.49 eV. The atoms then move, by 3.5 amu^½ Å in mass-weighted distance, and give 1.24 eV to phonons, so the emission peaks at 2.25 eV. Of that relaxation, 0.35 eV is the correction for the cell's size, mostly for the ions' polarisation beyond it. The motion and its forces are only those within the cell. By the forces that set off that motion, the phonons' mean energy is 50 meV, and so the Huang–Rhys factor is 25. That makes the band 0.58 eV wide at half its height in the cold, and 0.68 eV at 300 K. The two states' parabolas cross 1.0 eV up, which is the classical barrier to capture without light. Any error in HSE06's gap passes into these energies.", "At a charge of +1 the electron is loosely trapped. In our tests such ones came out up to 1.1 eV deeper than in HSE06, so that charge's energy and levels aren't settled. Whether a charge more negative than +1 is stable isn't known, since that turns on an energy that this method can't give.", "These numbers aren't settled, and are only for information. With the Fermi level at the valence-band top, the formation energy came out at 1.64 eV at a charge of +1 and 5.46 eV or less at 0. A bound isn't a run's energy, but that of the next charge with a weakly bound carrier added. A localised carrier's energy is from an orbital of the distorted cell without it, and moves with its band edge from r²SCAN to HSE06. Counted from the valence-band top, the runs put the level (+2/+1) at 3.49 eV.", "O₂ is taken as no richer than at 1000 K and 1 bar, and all else is at 0 K. With the Fermi level less than 0.93 eV above the valence-band top its energy is below zero, so it would form until it had pushed the Fermi level back."]}, "run_times": {"this_property": ["Our DFT code, r²SCAN single point, 4 runs: from 6 s (13 atoms, 48 k-points) to 50 s (66 atoms, 1 k-point, charged cell) on 4 vCPUs, summing to 90 s.", "Our DFT code, HSE06 single point with band energies (13 atoms, 48 k-points, bands at 3 k-points): 82 s on 16 vCPUs (AMD EPYC).", "Our DFT code, r²SCAN single point with band energies, 2 runs (13 atoms, 100 k-points): 12 s (bands at 15 k-points) and 16 s (bands at 4 k-points) on 4 vCPUs.", "Our DFT code, r²SCAN DFPT Γ-point phonons, permittivity and Born charges with their ground state (13 atoms, 48 k-points, further k-points of its own for the field's response): 29 s on 16 vCPUs (AMD EPYC).", "pydefect, finite-size charge corrections, 14 runs: 2 to 5 s each on 4 vCPUs (AMD EPYC), summing to 43 s.", "Its runs, timed or not, include those on the perfect crystal, and any on an element, but not those behind its hull of competing phases."]}}